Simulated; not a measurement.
{"formula": "Zr7Pt3", "space_group": "P6_3mc", "property": "optical response and colour of a metal", "method": {"name": "r²SCAN", "program": "dft", "known_error": "In our tests on 21 metals, its reflectance near 633 nm missed the measured one by 4 percentage points in the median, but by 19 to 28 in copper, TiN and AuAl₂, and in an earlier test by 38 in VN."}, "notes": ["The spectrum is that of independent particles, without local fields or spin–orbit coupling. The free electrons' damping isn't calculated, but taken as 0.1 eV. The transitions between bands are smeared by 0.1 eV, and their lifetimes, which would smooth peaks and dips, are left out.", "A reflectance is a flat surface's at normal incidence, and the colour is that of its mirror reflection in daylight. They and ε are means over polarisations. The film is free-standing and has that mean ε, and the sunlight is AM1.5G. The sphere is far smaller than the wavelength, and a value for a range is a mean over photon energy.", "The lowest plasmon is taken as the first energy at which ε₁ rises through zero with an ε₂ under 2, or under 5 if that zero is sharp. The strongest peak of energy loss can lie far higher. Over 8 eV ε₁ often grazes zero, so the plasmon can be many eV wide, and another zero could have counted. Its energy hasn't been tested against measurement."], "structure": {"cell": {"a": 9.257, "c": 5.831}, "sites": [["Zr", "2b", "1/3", "2/3", 0], ["Zr", "6c", 0.1362, 0.8638, 0.1606], ["Zr", "6c", 0.4582, 0.5418, 0.4498], ["Pt", "6c", 0.1882, 0.8118, 0.7205]], "relaxed_in": "r²SCAN", "starting_structure": "a calculated one from the Alexandria database"}, "values": {"unscreened_plasma_energy_of_free_electrons_eV": 1.43, "least_unscreened_plasma_energy_over_polarisations_eV": 1.35, "polarisation_of_plasmon_and_onset": "along c", "lowest_plasmon_eV": 14.86, "interband_onset_eV": null, "reflectance_percent": {"450 nm": 51, "550 nm": 55, "633 nm": 59, "650 nm": 59}, "permittivity_at_633_nm": {"ε1": -3.7, "ε2": 22}, "interband_ε2": {"0.5 eV": 98, "0.75 eV": 71, "1 eV": 47, "1.25 eV": 36, "1.5 eV": 28, "2 eV": 21, "3 eV": 12, "5 eV": 11}, "plasmonic_quality_−ε1/ε2_at_633_nm": 0.17, "colour_CIELAB": {"L*": 79, "a*": 1, "b*": 4, "C*": 4}, "sunlight_absorbed_by_an_opaque_piece_percent": 40, "daylight_through_a_10_nm_film_percent": 24, "width_of_hyperbolic_range_eV": 0.0, "absorption_of_a_small_sphere_in_water_um2_per_um3": {"400 to 700 nm": 17, "700 to 1350 nm": 4.4}, "mean_interband_ε2_from_800_to_2500_nm": 52}, "ground_state": {"method": "r²SCAN", "program": "dft", "energy_above_hull_meV_per_atom": 6, "magnetic_order": "none"}, "notes_on_the_results": {"notes": ["The free electrons' plasma energy is 1.43 eV (1.4 across c and 1.6 along c). The plasmon is given for light polarised along c, where the crystal conducts best. That polarisation's ε₁ first rises through zero at 3.30 eV, but with an ε₂ of 11 that is too damped to count as a plasmon. The lowest zero that is sharp, or has little loss, is the plasmon at 14.86 eV.", "For light polarised along c, the ε₂ of the transitions between bands is already over 1 at 0.3 eV, the lowest energy that is looked at, so no onset is given. A clear window, in which it stays under 1 just above the plasmon, is looked for only where the plasmon lies under 5 eV.", "At 633 nm, depending on the polarisation, it reflects 60% across c and 57% along c, a contrast of 3 points.", "The absorption of a small sphere of it in water has no strong, clear peak between 0.5 and 5 eV, but rises to 49 μm² per μm³ by 5 eV. The sphere's plasmon needs ε₁ near −3.5 and a small ε₂.", "From 0.70 eV to 1.82 eV, ε₁ is negative for one polarisation and positive for another, and that is the widest of several such stretches. But to count as hyperbolic it has to be larger in size than ε₂ in both, and no such range is 0.05 eV wide. Within that stretch it comes nearest at 0.82 eV, where ε is −9.2 + 68i across c and 7.4 + 55i along c."]}, "run_times": {"this_property": ["r²SCAN single point with independent-particle optics (20 atoms, 200 k-points, 361 bands, k·p interpolation between the k-points): 3.9 min on 4 vCPUs (Intel Xeon)."]}}